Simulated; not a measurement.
{"formula": "La3YNi2", "space_group": "C2/m", "property": "electric field gradients and quadrupole couplings", "method": {"name": "r²SCAN", "program": "our DFT code", "known_error": "In our tests on 74 crystals, none a known magnet or with a U, 83 quadrupole couplings lay typically 10% from the measured ones, but small ones can be far off, and in four salts with nearly degenerate d orbitals Fe's Mössbauer splittings were mostly 1.6 to 3 times too large."}, "notes": ["The gradients are for atoms at rest. Vzz is the tensor's principal value of largest size. A coupling is the size of eQVzz/h, for the isotope's tabulated quadrupole moment Q (Stone, IAEA, INDC(NDS)-0833, 2021). A site's number counts its element's sites in the structure's order.", "The gradients are those of the magnetic state, whose order, uneven filling of the orbitals or slight distortion can give a site a gradient or an asymmetry that the structure's symmetry forbids. Where it makes a site's atoms differ, the largest is given. An NQR line leaves out the hyperfine field of that order, which would split it."], "caution": "Some of these results are doubtful; see the notes after them.", "structure": {"cell": {"a": 16.721, "b": 4.059, "c": 12.078, "beta": 125.42}, "sites": [["La", "4i", 0.0863, 0, 0.4561], ["La", "4i", 0.092, 0, 0.94], ["La", "4i", 0.3451, 0, 0.7433], ["Y", "4i", 0.3385, 0, 0.2441], ["Ni", "4i", 0.2661, 0, 0.4375], ["Ni", "4i", 0.2669, 0, 0.9488]], "relaxed_in": "r²SCAN", "starting_structure": "a calculated one from the Alexandria database"}, "values": {"sites": {"La1": {"Vzz_1e21_V_per_m2": 9.29, "asymmetry": 0.55, "Vzz_axis": "along c", "isotope": "139La", "quadrupole_coupling_size_MHz": 46.3, "highest_NQR_line_MHz": 9.6}, "La2": {"Vzz_1e21_V_per_m2": 5.03, "asymmetry": 0.0, "Vzz_axis": "at 69° to its shortest bond (to Ni)", "isotope": "139La", "quadrupole_coupling_size_MHz": 25.0, "highest_NQR_line_MHz": 5.36}, "La3": {"Vzz_1e21_V_per_m2": -8.04, "asymmetry": 0.74, "Vzz_axis": "at 71° to its shortest bond (to Ni)", "isotope": "139La", "quadrupole_coupling_size_MHz": 40.1, "highest_NQR_line_MHz": 8.09}, "Y": {"Vzz_1e21_V_per_m2": 5.59, "asymmetry": 0.02}, "Ni1": {"Vzz_1e21_V_per_m2": -7.88, "asymmetry": 0.41, "isotope": "61Ni", "quadrupole_coupling_size_MHz": 30.9, "highest_NQR_line_MHz": 15.9}, "Ni2": {"Vzz_1e21_V_per_m2": 6.23, "asymmetry": 0.66, "isotope": "61Ni", "quadrupole_coupling_size_MHz": 24.4, "highest_NQR_line_MHz": 13.1}}}, "ground_state": {"method": "r²SCAN", "program": "our DFT code", "energy_above_hull_meV_per_atom": 25, "magnetic_order": "ferromagnetic", "kind_of_order_is_decided_in_this_method": false}, "notes_on_the_results": {"notes": ["The gradient at Ni1 and Ni2 is less sure than the known error says. In our repeats of gradients over 0.3 × 10²¹ V/m² that passed our other checks, our DFT code's and VASP's sizes differed by over a quarter at 17 of 48 sites of Ni and 12 of 44 of Ir, against 4% of all others.", "At Y, Ni1 and Ni2, a coarser mesh of k-points may change the gradient by up to a quarter, or by 0.04 × 10²¹ V/m² where it is small.", "The remaining notes are on the crystal's structure and ground state.", "The magnetic order is undecided, since the lowest states are too close to rank with confidence. DFT often gives a metal weak moments that the real one lacks, so this one's may not be real."]}, "run_times": {"this_property": ["Our DFT code, r²SCAN single point with electric field gradients, 2 runs (12 atoms, spin-polarised): 2.3 min (288 k-points) and 4.6 min (648 k-points) on 16 vCPUs (AMD EPYC)."]}}